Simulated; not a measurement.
{"formula": "Sn5(BF4)F9", "space_group": "P2_1/c", "property": "orbital make-up of the electronic states", "method": {"name": "r²SCAN+rVV10, with Löwdin's projections of the states", "program": "our DFT code", "known_error": "In our tests on 61 crystals, our DFT code and VASP agreed within 0.05 eV on a centre and 1 point on a share nine times in ten, but another choice of orbitals often changes a share by 10 to 60% of itself, and typically moves a centre by 0.1 eV, or by 0.3 for an early metal's d and 0.7 for a metal's p."}, "notes": ["Our DFT code projects the states on free atoms' orbitals, made orthogonal by Löwdin's method, and our own script averages over energy, so counts and shares are approximate.", "A shell's centre is the mean energy of the middle 80% of its filled states, over all its element's atoms, and its marks are the means around their 10% and 90% points. Its count includes its share of the bonds, so a formally empty shell has one too.", "What a shell has below the lowest energy that is counted, as in the 2s bands of N, O and F, is left out, so its count can be short.", "Energies are from the valence-band top, and states are counted down to −12 eV, or −17 for Sn 5s. A shell may have gaps between its marks, so its centre is a mean and needn't be a level. Weight in a distant band can pull a mark far out, and the centre too.", "The shares of the highest filled and the lowest empty state are means over any states that are degenerate with them. Those within 0.3 eV can differ, since a flatter band nearby can outweigh that state.", "The rest of the states lies in shells that aren't named, such as most elements' outer s, or in no orbital, as between the atoms.", "These states are calculated without spin–orbit coupling, which would split Sn 5p.", "The remaining notes are on the crystal's structure and ground state.", "The gap of a halide in r²SCAN+rVV10 is typically 25 to 35% too narrow, by our tests."], "caution": "The crystal's structure or ground state is in some doubt; see the notes after the results.", "structure": {"cell": {"a": 13.453, "b": 7.546, "c": 13.801, "beta": 119.36}, "sites": [["Sn", "4e", 0.0517, 0.109, 0.3423], ["Sn", "4e", 0.1251, 0.5961, 0.5054], ["Sn", "4e", 0.2348, 0.084, 0.6811], ["Sn", "4e", 0.2982, 0.6096, 0.8183], ["Sn", "4e", 0.3791, 0.16, 0.9984], ["B", "4e", 0.4237, 0.6989, 0.1328], ["F", "4e", 0.0132, 0.1396, 0.9541], ["F", "4e", 0.078, 0.0908, 0.6834], ["F", "4e", 0.1179, 0.0162, 0.5026], ["F", "4e", 0.1452, 0.6229, 0.8242], ["F", "4e", 0.1934, 0.0307, 0.1639], ["F", "4e", 0.2017, 0.6952, 0.176], ["F", "4e", 0.2266, 0.1545, 0.0014], ["F", "4e", 0.2713, 0.1677, 0.3666], ["F", "4e", 0.3038, 0.5249, 0.3711], ["F", "4e", 0.3645, 0.6373, 0.6088], ["F", "4e", 0.3555, 0.5749, 0.0509], ["F", "4e", 0.445, 0.6388, 0.2362], ["F", "4e", 0.4741, 0.2244, 0.3688]], "relaxed_in": "r²SCAN+rVV10", "starting_structure": "a calculated one from the Materials Project"}, "values": {"filled_shells": {"Sn 5s": {"electrons_per_atom": 1.7, "centre_eV": -2.96, "lower_mark_eV": -7.4, "upper_mark_eV": -0.2}, "Sn 5p": {"electrons_per_atom": 0.9, "centre_eV": -3.31, "lower_mark_eV": -5.8, "upper_mark_eV": -0.3}, "B 2p": {"electrons_per_atom": 0.8, "centre_eV": -6.83, "lower_mark_eV": -7.2, "upper_mark_eV": -5.5}, "F 2p": {"electrons_per_atom": 5.6, "centre_eV": -4.19, "lower_mark_eV": -6.8, "upper_mark_eV": -2.7}}, "shares_within_0.3_eV_of_the_valence_band_top_percent": {"Sn 5s": 52, "F 2p": 31, "Sn 5p": 16, "the rest": 1}, "shares_within_0.3_eV_of_the_conduction_band_bottom_percent": {"Sn 5p": 79, "F 2p": 9, "Sn 5s": 2, "the rest": 10}, "shares_of_the_highest_filled_state_percent": {"Sn 5s": 52, "F 2p": 31, "Sn 5p": 17, "the rest": 1}, "shares_of_the_lowest_empty_state_percent": {"Sn 5p": 80, "F 2p": 8, "Sn 5s": 1, "the rest": 10}}, "ground_state": {"method": "r²SCAN+rVV10", "program": "our DFT code", "energy_above_hull_meV_per_atom": 0, "magnetic_order": "none"}, "notes_on_the_results": {"notes": ["The remaining notes are on the crystal's structure and ground state.", "The crystal's relaxation moved far from the starting structure."]}, "run_times": {"this_property": ["Our DFT code, r²SCAN+rVV10 single point with density of states (76 atoms, 36 k-points, 200-point k-mesh for the density of states): 9.5 min on 16 vCPUs (AMD EPYC)."]}}